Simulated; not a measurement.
{"formula": "TaNb2Se2S4", "space_group": "P3m1", "property": "orbital make-up of the electronic states", "method": {"name": "r²SCAN+rVV10, with Löwdin's projections of the states", "program": "our DFT code", "known_error": "In our tests on 61 crystals, our DFT code and VASP agreed within 0.05 eV on a centre and 1 point on a share nine times in ten, but another choice of orbitals often changes a share by 10 to 60% of itself, and typically moves a centre by 0.1 eV, or by 0.3 for an early metal's d and 0.7 for a metal's p."}, "notes": ["Our DFT code projects the states on free atoms' orbitals, made orthogonal by Löwdin's method, and our own script averages over energy, so counts and shares are approximate.", "A shell's centre is the mean energy of the middle 80% of its filled states, over all its element's atoms, and its marks are the means around their 10% and 90% points. Its count includes its share of the bonds, so a formally empty shell has one too.", "Energies are from the Fermi level, and states are counted down to −17 eV. A shell may have gaps between its marks, so its centre is a mean and needn't be a level. Weight in a distant band can pull a mark far out, and the centre too.", "Densities of states are of both spins, and are converged to about 5%, except beside narrow peaks and in dips. Those at the Fermi level are averaged over about 0.1 eV, so beside a steep edge they take in its tail.", "The rest of the states lies in shells that aren't named, such as most elements' outer s, or in no orbital, as between the atoms. Most metals' empty p shells aren't projected on, so their neighbours' counts and shares take in part of that weight.", "These states are calculated without spin–orbit coupling, which would split Se 4p and Ta 5d.", "The remaining notes are on the crystal's structure and ground state.", "r²SCAN+rVV10 can give a metal moments that are too large, or that the real one lacks, and can choose the wrong order."], "caution": "The crystal's structure or ground state is in some doubt; see the notes after the results.", "values": {"filled_shells": {"Ta 5d": {"electrons_per_atom": 3.9, "centre_eV": null, "lower_mark_eV": null, "upper_mark_eV": -0.6}, "Nb 4d": {"electrons_per_atom": 4.0, "centre_eV": null, "lower_mark_eV": null, "upper_mark_eV": -0.6}, "Se 4p": {"electrons_per_atom": 4.3, "centre_eV": -3.08, "lower_mark_eV": -5.3, "upper_mark_eV": -1.2}, "S 3p": {"electrons_per_atom": 4.4, "centre_eV": -3.18, "lower_mark_eV": -5.1, "upper_mark_eV": -1.4}}, "states_at_the_fermi_level_per_eV_per_atom": 0.45, "mean_states_per_eV_per_atom_in_ranges_from_the_fermi_level": {"−1.5 to 0 eV": 0.47, "−0.3 to 0 eV": 0.28, "0 to 0.3 eV": 0.56, "0 to 1.5 eV": 0.22}, "shares_at_the_fermi_level_percent": {"Nb 4d": 56, "Ta 5d": 19, "S 3p": 13, "Se 4p": 6, "the rest": 6}, "states_at_the_fermi_level_per_eV_per_atom_of_its_element": {"Ta 5d": 0.75, "Nb 4d": 1.14, "Se 4p": 0.13, "S 3p": 0.13}}, "structure": {"cell": {"a": 3.38, "c": 19.284}, "sites": [["Ta", "1a", 0, 0, 0], ["Nb", "1a", 0, 0, 0.3542], ["Nb", "1b", "1/3", "2/3", 0.6712], ["Se", "1b", "1/3", "2/3", 0.0876], ["Se", "1b", "1/3", "2/3", 0.9124], ["S", "1a", 0, 0, 0.5911], ["S", "1a", 0, 0, 0.7516], ["S", "1b", "1/3", "2/3", 0.274], ["S", "1b", "1/3", "2/3", 0.4344]], "relaxed_in": "r²SCAN+rVV10", "starting_structure": "a calculated one from the Alexandria database"}, "ground_state": {"method": "r²SCAN+rVV10", "program": "our DFT code", "energy_above_hull_meV_per_atom": 41, "magnetic_order": "ferromagnetic", "kind_of_order_is_decided_in_this_method": false}, "notes_on_the_results": {"notes": ["Part of Ta 5d lies far down, among the s bands, which pull its lower mark down to −8.9 eV, and can pull its centre too, which comes out at −3.02 eV, so neither is given as a value.", "Part of Nb 4d lies far down, among the s bands, which pull its lower mark down to −9.2 eV, and can pull its centre too, which comes out at −3.30 eV, so neither is given as a value.", "Within 1.5 eV of the Fermi level the density of states, per eV and atom and averaged over about 0.1 eV, is highest (1.01) at the lower end of that range. Within 1.5 eV of the Fermi level it is lowest (0.027) at +1.35 eV.", "The remaining notes are on the crystal's structure and ground state.", "The magnetic order is undecided, since the lowest states are too close to rank with confidence."]}, "run_times": {"this_property": ["Our DFT code, r²SCAN+rVV10 single point with density of states (9 atoms, 432 k-points, 1,936-point k-mesh for the density of states, spin-polarised): 3.2 min on 16 vCPUs (Intel Xeon)."]}}